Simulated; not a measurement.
{"material": "LaB₆ on GaN(0001)", "family": "contacts to nitride semiconductors", "design": {"semiconductor": "GaN", "face": "(0001)", "contact": "LaB6"}, "name": "LaB₆ on GaN(0001)", "semiconductor": "GaN", "semiconductor_face": "(0001)", "contact": "LaB6", "contact_structure": "relaxed from COD 2104747", "contact_space_group": "Pm-3m", "spin": "none, so any magnetic order is left out", "terminating_element": null, "segregated_element": null, "method": "Periodic cells of alternating semiconductor and contact, each with two interfaces and its own orientation of the contact, which takes the strain. The learned potential PET-MAD chose each cell's endings and arrangement. Our DFT code then relaxed all but the semiconductor's middle in r²SCAN (PAW, 480 eV). A barrier joins r²SCAN's Fermi level to the bulk's HSE06 band edges through the electrostatic potential in that middle, with spin–orbit coupling in the valence edge. It is the named face's, and the interface energy is the mean of that face's and the opposite one's. The interface energy is against the bulk semiconductor and the strained contact, whose strain energy is the learned potential's, at the chemical potentials given, which are in the middle of any range that is left free, and against the pure element for any added atoms. That with no reservoir has each cell at the potentials that favour it least, of those that the two crystals allow. A relaxation has settled once its forces are under 0.12 eV/Å and the next step promises under 0.03 eV, or once they are under 0.35 eV/Å and two steps have gained under 0.03 eV.", "check_against_measurements": {"summary": "This method failed its comparison with measurements on such contacts. Against published electron barriers of 13 contacts on GaN and AlN, it was 1.16 eV off (root mean square), though studies of n-type and p-type layers differ by more than that among themselves. Within one study, the difference between two contacts was 1.00 eV off, which is worse than the 0.42 eV of predicting none. AlGaN₂, BN, most compounds and interface energies are unchecked. That comparison came before the search was made to favour stoichiometric faces, and a rerun of most of its cases was still worse than predicting none. The calculated gaps of GaN and AlN are 3.15 and 5.61 eV, against a measured 3.43 (Liu et al., MRS Proceedings) and 6.02 (Physical Review B 82, 075208, 2010). So these values are this method's, and aren't known to be a real contact's.", "properties": {}}, "notes": ["with one cell, the barrier is that of the arrangement found, and another search could give a different one", "on this polar face the barrier is rough, as the potential's slope in the semiconductor's middle is followed in a straight line to the face", "every interface is clean and at 0 K; the search lets the outer 3 to 4 Å of each crystal mix, which for a reactive metal can take up most or all of the contact, as that may be only 11 Å thick", "the search is short and can miss the lowest arrangement, and the barriers have no image lowering or band bending", "the k-mesh is shifted to leave out the zone's centre, so states at a band's very edge aren't sampled; a negative barrier means that the Fermi level lies in the band, and its size is rough", "VASP supplied the band edges' small steps from the k-mesh to the true extrema, and the spin–orbit shift", "in choosing the cells, any more or less N than a stoichiometric face has was priced at whichever end of the semiconductor's range of chemical potentials favours it least", "the search could add or remove outer atoms, so the element that meets the contact needn't be the one that usually ends this face"], "electron_barrier_eV": 0.51, "hole_barrier_eV": 2.64, "hse06_band_gap_eV": 3.15, "interface_energy_J_per_m2": 1.9, "interface_energy_with_no_reservoir_J_per_m2": 2.81, "values_are": "means over the cells", "cells_without_a_result": 0, "barrier_standard_error_eV": 0.27, "barrier_standard_error_is": "from the 0.27 eV by which such a contact's cells usually scatter", "chemical_potentials_against_the_elements_eV": {"Ga": -0.65, "N": -0.65, "La": -2.2, "B": -0.37}, "cells": [{"contact_face": "(110)", "contact_strains_percent": [2.4, -6.0], "area_angstrom2": 70.4, "formula": "B65Ga64La13N69", "electron_barrier_eV": 0.51, "hole_barrier_eV": 2.64, "interface_energy_J_per_m2": 1.9, "rough_electron_barrier_at_the_opposite_face_eV": 0.99, "depth_of_the_deepest_atom_whose_bonding_differs_from_the_bulks_angstrom": 5.1, "k_mesh": [6, 2, 1], "largest_force_eV_per_angstrom": 0.047, "relaxation_settled": true, "thickest_mixed_layer_angstrom": 1.3, "contact_atoms": 78, "contact_atoms_over_3.6_angstrom_from_the_semiconductors": 42, "structure_from_the_learned_potential": {"lattice_angstrom": [[0.0, 5.523, 0.0], [-12.754, 0.0, 0.0], [-0.392, -1.601, 34.413]], "species": ["La", "La", "La", "B", "B", "B", "B", "B", "B", "B", "B", "B", "B", "B", "B", "B", "B", "B", "B", "B", "B", "La", "La", "La", "B", "B", "B", "N", "N", "N", "N", "N", "N", "N", "N", "Ga", "Ga", "Ga", "Ga", "Ga", "Ga", "Ga", "Ga", "N", "N", "N", "N", "N", "N", "N", "N", "Ga", "Ga", "Ga", "Ga", "Ga", "Ga", "Ga", "Ga", "N", "N", "N", "N", "N", "N", "N", "N", "Ga", "Ga", "Ga", "Ga", "Ga", "Ga", "Ga", "Ga", "N", "N", "N", "N", "N", "N", "N", "N", "Ga", "Ga", "Ga", "Ga", "Ga", "Ga", "Ga", "Ga", "N", "N", "N", "N", "N", "N", "N", "N", "Ga", "Ga", "Ga", "Ga", "Ga", "Ga", "Ga", "Ga", "N", "N", "N", "N", "N", "N", "N", "N", "Ga", "Ga", "Ga", "Ga", "Ga", "Ga", "Ga", "Ga", "N", "N", "N", "N", "N", "N", "N", "N", "Ga", "Ga", "Ga", "Ga", "Ga", "Ga", "Ga", "Ga", "Ga", "Ga", "N", "N", "Ga", "N", "N", "Ga", "N", "N", "N", "Ga", "N", "Ga", "Ga", "Ga", "B", "B", "La", "N", "N", "N", "N", "N", "B", "B", "B", "B", "B", "B", "La", "La", "B", "B", "B", "B", "B", "La", "B", "B", "B", "B", "B", "B", "B", "B", "B", "B", "B", "B", "B", "B", "B", "B", "B", "B", "B", "La", "La", "La", "B", "B", "B", "B", "B", "B", "B", "B", "B", "B", "B", "B"], "cartesian_positions_angstrom": [[-10.083, 2.811, -15.724], [-5.844, 2.816, -15.745], [-1.59, 2.846, -15.536], [-10.956, 0.046, -15.734], [-4.977, 0.056, -15.746], [-6.7, 0.059, -15.78], [-9.232, 0.047, -15.774], [-2.455, 0.066, -15.618], [-0.724, 0.066, -15.611], [-7.961, 4.713, -14.865], [-7.967, 0.916, -14.865], [-12.176, 0.924, -14.774], [-3.756, 0.922, -14.777], [-12.191, 4.733, -14.737], [-3.745, 4.729, -14.758], [-7.966, 1.993, -13.649], [-7.958, 3.631, -13.648], [-11.996, 2.015, -13.581], [-3.928, 2.012, -13.582], [-12.005, 3.634, -13.552], [-3.922, 3.63, -13.567], [-10.057, 0.052, -12.944], [-5.872, 0.052, -12.953], [-1.599, 0.212, -12.618], [-11.516, 2.802, -12.234], [-4.41, 2.804, -12.24], [-7.968, 2.807, -12.242], [-11.18, 2.781, -10.816], [-4.753, 2.785, -10.822], [-7.969, 2.8, -10.786], [-3.126, 5.501, -10.698], [-0.056, 5.5, -10.699], [-1.59, 2.726, -10.71], [-6.345, 5.53, -10.622], [-9.591, 5.529, -10.616], [-3.119, 1.806, -10.054], [-0.062, 1.804, -10.053], [-6.35, 1.848, -10.071], [-9.583, 1.847, -10.067], [-7.967, 4.657, -10.052], [-11.226, 4.632, -10.034], [-4.71, 4.633, -10.037], [-1.589, 4.487, -9.948], [-6.372, 1.872, -8.14], [-9.563, 1.872, -8.137], [-3.201, 1.836, -8.101], [-12.736, 1.835, -8.1], [-11.167, 4.591, -8.102], [-4.77, 4.591, -8.104], [-7.968, 4.606, -8.113], [-1.591, 4.585, -8.035], [-9.567, 0.008, -7.484], [-6.369, 0.009, -7.485], [-1.592, 2.737, -7.438], [-7.968, 2.779, -7.459], [-12.749, -0.001, -7.44], [-3.188, -0.001, -7.442], [-4.775, 2.764, -7.446], [-11.162, 2.763, -7.445], [-9.564, 0.006, -5.53], [-11.155, 2.761, -5.506], [-6.376, 0.006, -5.531], [-7.97, 2.763, -5.519], [-3.191, -0.001, -5.5], [-4.785, 2.761, -5.508], [0.005, -0.001, -5.499], [-1.593, 2.751, -5.498], [-11.153, 4.605, -4.866], [0.004, 1.839, -4.859], [-7.969, 4.609, -4.875], [-9.562, 1.841, -4.866], [-4.786, 4.605, -4.867], [-6.377, 1.841, -4.867], [-1.593, 4.599, -4.865], [-3.189, 1.839, -4.86], [-11.16, 4.602, -2.917], [0.0, 1.841, -2.917], [-7.971, 4.602, -2.917], [-9.565, 1.841, -2.917], [-4.783, 4.602, -2.917], [-6.377, 1.841, -2.917], [-1.594, 4.602, -2.917], [-3.188, 1.841, -2.917], [-9.565, 0.0, -2.277], [-11.16, 2.761, -2.277], [-6.377, 0.0, -2.277], [-7.971, 2.761, -2.277], [-3.188, 0.0, -2.277], [-4.783, 2.761, -2.277], [0.0, 0.0, -2.277], [-1.594, 2.761, -2.277], [-9.565, 0.0, -0.32], [-11.16, 2.761, -0.32], [-6.377, 0.0, -0.32], [-7.971, 2.761, -0.32], [-3.188, 0.0, -0.32], [-4.783, 2.761, -0.32], [0.0, 0.0, -0.32], [-1.594, 2.761, -0.32], [-11.16, 4.602, 0.32], [0.0, 1.841, 0.32], [-7.971, 4.602, 0.32], [-9.565, 1.841, 0.32], [-4.783, 4.602, 0.32], [-6.377, 1.841, 0.32], [-1.594, 4.602, 0.32], [-3.188, 1.841, 0.32], [-11.16, 4.602, 2.277], [0.0, 1.841, 2.277], [-7.971, 4.602, 2.277], [-9.565, 1.841, 2.277], [-4.783, 4.602, 2.277], [-6.377, 1.841, 2.277], [-1.594, 4.602, 2.277], [-3.188, 1.841, 2.277], [-9.565, 0.0, 2.917], [-11.16, 2.761, 2.917], [-6.377, 0.0, 2.917], [-7.971, 2.761, 2.917], [-3.188, 0.0, 2.917], [-4.783, 2.761, 2.917], [0.0, 0.0, 2.917], [-1.594, 2.761, 2.917], [-9.541, -0.012, 4.93], [-11.202, 2.821, 4.786], [-6.373, -0.027, 4.982], [-8.02, 2.719, 4.956], [-3.148, -0.01, 4.897], [-4.799, 2.735, 4.903], [0.048, -0.002, 4.904], [-1.656, 2.795, 4.816], [-11.123, 4.593, 5.566], [0.002, 1.871, 5.445], [-7.993, 4.55, 5.564], [-9.713, 1.829, 5.561], [-4.712, 4.572, 5.498], [-6.396, 1.851, 5.54], [-1.539, 4.603, 5.528], [-3.183, 1.825, 5.497], [-3.013, 0.015, 8.305], [-1.064, 2.382, 7.483], [-1.376, 4.386, 7.538], [-10.939, 4.36, 7.62], [-10.876, 2.302, 7.76], [-7.845, 4.479, 7.685], [-2.986, 1.797, 7.5], [-6.23, -0.064, 7.798], [-6.219, 1.806, 7.592], [-4.624, 4.554, 7.49], [0.222, 1.554, 8.781], [-12.535, 5.107, 8.328], [-9.272, 1.631, 8.669], [-9.448, 5.193, 8.524], [-7.661, 2.729, 8.482], [-4.568, 2.727, 8.178], [0.061, 1.071, 10.164], [-8.78, 1.364, 10.022], [-2.023, 3.513, 10.249], [0.025, -0.376, 10.299], [-9.108, 0.076, 10.516], [-7.802, 2.335, 10.471], [-4.63, 2.8, 10.089], [-0.124, 1.784, 11.347], [-4.641, 3.809, 10.99], [0.16, 4.602, 11.658], [-8.555, 4.832, 11.653], [-8.172, 3.178, 11.638], [0.093, 2.979, 12.046], [-3.871, 4.988, 11.831], [-5.889, 1.451, 11.942], [-1.972, 1.186, 12.985], [-11.323, 3.894, 12.677], [-5.339, 4.075, 12.598], [-7.071, 4.168, 12.551], [-9.602, 3.839, 12.602], [-1.112, 3.995, 12.848], [-10.502, 1.132, 12.703], [-2.792, 3.967, 12.807], [0.218, 4.905, 13.509], [-8.405, 4.846, 13.444], [-8.244, 3.106, 13.418], [-4.128, 3.134, 13.542], [0.169, 3.224, 13.738], [-4.102, 4.86, 13.543], [-4.118, 0.372, 14.84], [-8.395, 0.358, 14.75], [0.184, 0.439, 14.806], [-4.145, 2.082, 14.83], [-8.29, 2.063, 14.729], [0.15, 2.145, 14.948], [-5.378, 1.206, 15.714], [-9.613, 1.251, 15.649], [-1.114, 1.212, 15.748], [-2.857, 1.224, 15.738], [-7.096, 1.193, 15.651], [-11.34, 1.242, 15.74], [-6.229, 3.975, 15.464], [-10.439, 3.994, 15.62], [-2.031, 3.971, 15.743], [-4.107, 0.357, 16.594], [-8.362, 0.368, 16.512], [0.148, 0.331, 16.582], [-4.115, 2.066, 16.61], [-8.34, 2.081, 16.502], [0.128, 2.036, 16.668], [-4.087, 3.122, 17.876], [-8.349, 3.127, 17.774], [0.114, 3.097, 17.916], [-4.086, 4.829, 17.865], [-8.366, 4.834, 17.78], [0.128, 4.802, 17.857]]}, "structure_relaxed_in_r2scan": {"lattice_angstrom": [[0.0, 5.523, 0.0], [-12.754, 0.0, 0.0], [-0.36, -1.616, 34.443]], "species": ["La", "La", "La", "B", "B", "B", "B", "B", "B", "B", "B", "B", "B", "B", "B", "B", "B", "B", "B", "B", "B", "La", "La", "La", "B", "B", "B", "N", "N", "N", "N", "N", "N", "N", "N", "Ga", "Ga", "Ga", "Ga", "Ga", "Ga", "Ga", "Ga", "N", "N", "N", "N", "N", "N", "N", "N", "Ga", "Ga", "Ga", "Ga", "Ga", "Ga", "Ga", "Ga", "N", "N", "N", "N", "N", "N", "N", "N", "Ga", "Ga", "Ga", "Ga", "Ga", "Ga", "Ga", "Ga", "N", "N", "N", "N", "N", "N", "N", "N", "Ga", "Ga", "Ga", "Ga", "Ga", "Ga", "Ga", "Ga", "N", "N", "N", "N", "N", "N", "N", "N", "Ga", "Ga", "Ga", "Ga", "Ga", "Ga", "Ga", "Ga", "N", "N", "N", "N", "N", "N", "N", "N", "Ga", "Ga", "Ga", "Ga", "Ga", "Ga", "Ga", "Ga", "N", "N", "N", "N", "N", "N", "N", "N", "Ga", "Ga", "Ga", "Ga", "Ga", "Ga", "Ga", "Ga", "Ga", "Ga", "N", "N", "Ga", "N", "N", "Ga", "N", "N", "N", "Ga", "N", "Ga", "Ga", "Ga", "B", "B", "La", "N", "N", "N", "N", "N", "B", "B", "B", "B", "B", "B", "La", "La", "B", "B", "B", "B", "B", "La", "B", "B", "B", "B", "B", "B", "B", "B", "B", "B", "B", "B", "B", "B", "B", "B", "B", "B", "B", "La", "La", "La", "B", "B", "B", "B", "B", "B", "B", "B", "B", "B", "B", "B"], "cartesian_positions_angstrom": [[-10.105, 2.842, -15.784], [-5.852, 2.847, -15.813], [-1.584, 2.858, -15.781], [-10.96, 0.079, -15.729], [-4.985, 0.083, -15.743], [-6.709, 0.084, -15.776], [-9.235, 0.078, -15.77], [-2.46, 0.089, -15.648], [-0.736, 0.09, -15.639], [-7.969, 4.725, -14.875], [-7.972, 0.969, -14.886], [-12.198, 0.977, -14.815], [-3.748, 0.973, -14.821], [-12.201, 4.745, -14.772], [-3.751, 4.739, -14.794], [-7.974, 2.018, -13.63], [-7.972, 3.677, -13.611], [-12.023, 2.043, -13.584], [-3.92, 2.037, -13.588], [-12.016, 3.681, -13.538], [-3.934, 3.676, -13.555], [-10.082, 0.093, -12.966], [-5.864, 0.094, -12.969], [-1.589, 0.476, -12.593], [-11.549, 2.82, -12.238], [-4.392, 2.82, -12.245], [-7.973, 2.819, -12.229], [-11.198, 2.778, -10.79], [-4.744, 2.78, -10.797], [-7.972, 2.8, -10.75], [-3.127, 5.496, -10.687], [-0.061, 5.497, -10.686], [-1.594, 2.666, -10.693], [-6.347, 5.53, -10.631], [-9.596, 5.529, -10.629], [-3.145, 1.79, -10.033], [-0.044, 1.79, -10.03], [-6.354, 1.844, -10.081], [-9.588, 1.843, -10.079], [-7.971, 4.659, -10.068], [-11.226, 4.625, -10.049], [-4.716, 4.625, -10.052], [-1.594, 4.463, -9.998], [-6.374, 1.87, -8.131], [-9.568, 1.87, -8.129], [-3.204, 1.833, -8.073], [-12.738, 1.833, -8.071], [-11.168, 4.593, -8.093], [-4.774, 4.593, -8.095], [-7.971, 4.613, -8.102], [-1.594, 4.576, -8.049], [-9.57, 0.009, -7.492], [-6.372, 0.009, -7.493], [-1.594, 2.738, -7.442], [-7.971, 2.78, -7.472], [-12.756, -0.012, -7.451], [-3.187, -0.012, -7.452], [-4.782, 2.765, -7.448], [-11.16, 2.765, -7.447], [-9.566, 0.007, -5.524], [-11.155, 2.762, -5.498], [-6.376, 0.007, -5.525], [-7.971, 2.763, -5.516], [-3.19, -0.004, -5.497], [-4.787, 2.762, -5.498], [0.001, -0.004, -5.496], [-1.594, 2.751, -5.491], [-11.155, 4.606, -4.872], [0.003, 1.837, -4.867], [-7.971, 4.609, -4.884], [-9.562, 1.841, -4.873], [-4.787, 4.606, -4.873], [-6.38, 1.842, -4.874], [-1.594, 4.597, -4.87], [-3.191, 1.837, -4.868], [-11.16, 4.602, -2.917], [0.0, 1.841, -2.917], [-7.971, 4.602, -2.917], [-9.565, 1.841, -2.917], [-4.783, 4.602, -2.917], [-6.377, 1.841, -2.917], [-1.594, 4.602, -2.917], [-3.188, 1.841, -2.917], [-9.565, 0.0, -2.277], [-11.16, 2.761, -2.277], [-6.377, 0.0, -2.277], [-7.971, 2.761, -2.277], [-3.188, 0.0, -2.277], [-4.783, 2.761, -2.277], [0.0, 0.0, -2.277], [-1.594, 2.761, -2.277], [-9.565, 0.0, -0.32], [-11.16, 2.761, -0.32], [-6.377, 0.0, -0.32], [-7.971, 2.761, -0.32], [-3.188, 0.0, -0.32], [-4.783, 2.761, -0.32], [0.0, 0.0, -0.32], [-1.594, 2.761, -0.32], [-11.16, 4.602, 0.32], [0.0, 1.841, 0.32], [-7.971, 4.602, 0.32], [-9.565, 1.841, 0.32], [-4.783, 4.602, 0.32], [-6.377, 1.841, 0.32], [-1.594, 4.602, 0.32], [-3.188, 1.841, 0.32], [-11.16, 4.602, 2.277], [0.0, 1.841, 2.277], [-7.971, 4.602, 2.277], [-9.565, 1.841, 2.277], [-4.783, 4.602, 2.277], [-6.377, 1.841, 2.277], [-1.594, 4.602, 2.277], [-3.188, 1.841, 2.277], [-9.565, 0.0, 2.917], [-11.16, 2.761, 2.917], [-6.377, 0.0, 2.917], [-7.971, 2.761, 2.917], [-3.188, 0.0, 2.917], [-4.783, 2.761, 2.917], [0.0, 0.0, 2.917], [-1.594, 2.761, 2.917], [-9.538, -0.014, 4.909], [-11.201, 2.806, 4.782], [-6.367, -0.014, 4.963], [-8.014, 2.73, 4.942], [-3.142, -0.006, 4.889], [-4.794, 2.742, 4.89], [0.05, -0.018, 4.882], [-1.659, 2.797, 4.792], [-11.114, 4.579, 5.56], [-0.008, 1.852, 5.442], [-7.99, 4.559, 5.56], [-9.716, 1.828, 5.597], [-4.703, 4.579, 5.508], [-6.391, 1.866, 5.54], [-1.532, 4.59, 5.549], [-3.172, 1.831, 5.508], [-3.033, 0.069, 8.38], [-1.046, 2.374, 7.464], [-1.343, 4.361, 7.523], [-10.913, 4.38, 7.611], [-10.82, 2.332, 7.778], [-7.836, 4.51, 7.681], [-2.99, 1.83, 7.482], [-6.219, -0.034, 7.796], [-6.212, 1.838, 7.591], [-4.632, 4.575, 7.479], [0.269, 1.578, 8.782], [-12.53, 5.138, 8.283], [-9.253, 1.678, 8.747], [-9.434, 5.243, 8.525], [-7.644, 2.76, 8.504], [-4.556, 2.763, 8.197], [0.108, 1.076, 10.161], [-8.735, 1.388, 10.075], [-1.995, 3.54, 10.154], [0.056, -0.366, 10.281], [-9.046, 0.093, 10.54], [-7.736, 2.336, 10.529], [-4.517, 2.832, 10.111], [-0.063, 1.773, 11.359], [-4.541, 3.738, 11.114], [0.185, 4.621, 11.641], [-8.529, 4.84, 11.664], [-8.144, 3.202, 11.65], [0.133, 2.991, 12.013], [-3.909, 5.089, 11.879], [-5.917, 1.39, 12.146], [-1.93, 1.19, 12.99], [-11.301, 3.899, 12.671], [-5.332, 4.094, 12.654], [-7.054, 4.165, 12.606], [-9.582, 3.85, 12.614], [-1.094, 3.985, 12.806], [-10.535, 1.167, 12.83], [-2.796, 3.967, 12.797], [0.225, 4.9, 13.486], [-8.399, 4.873, 13.444], [-8.241, 3.137, 13.444], [-4.091, 3.145, 13.536], [0.191, 3.222, 13.707], [-4.079, 4.861, 13.562], [-4.084, 0.366, 14.854], [-8.374, 0.371, 14.758], [0.199, 0.412, 14.804], [-4.108, 2.09, 14.82], [-8.276, 2.096, 14.747], [0.18, 2.143, 14.922], [-5.359, 1.226, 15.701], [-9.598, 1.26, 15.651], [-1.103, 1.229, 15.73], [-2.816, 1.24, 15.718], [-7.062, 1.212, 15.641], [-11.302, 1.242, 15.726], [-6.182, 3.992, 15.671], [-10.47, 4.001, 15.789], [-1.964, 3.998, 15.809], [-4.085, 0.367, 16.592], [-8.331, 0.372, 16.512], [0.168, 0.347, 16.585], [-4.095, 2.088, 16.595], [-8.317, 2.093, 16.511], [0.166, 2.065, 16.646], [-4.069, 3.133, 17.862], [-8.323, 3.13, 17.788], [0.148, 3.116, 17.895], [-4.066, 4.848, 17.855], [-8.336, 4.854, 17.788], [0.153, 4.833, 17.853]]}}], "notes_on_the_results": {"notes": ["the search could add or remove atoms at the chemical potentials given, as if from a reservoir, and the interface energy includes what that gained; had the two crystals been their only source, with pure elements left over, the same cells would give 2.81 J/m², or less if those elements reacted in turn"]}, "run_times": ["structure search with the learned potential PET-MAD, 2 runs (86 to 211 atoms): 997 to 1,305 s each on 16 vCPUs (AMD EPYC).", "r²SCAN relaxation in our DFT code (211 atoms): 698 s on 16 vCPUs (Intel Xeon).", "r²SCAN single point in our DFT code (211 atoms): 1,209 s on 16 vCPUs (Intel Xeon)."]}